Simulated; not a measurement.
{"formula": "TiCo4Au", "space_group": "F-43m", "property": "magnetic moments under pressure", "method": {"name": "r²SCAN, from cells of slightly less and more volume with the shape and atoms relaxed, at 0 K", "program": "dft", "known_error": "In our tests of r²SCAN on three strongly magnetic metals, the net moment's fall with pressure was within 12% of the measured one in two of them, but three times too small in YFe₂, and in 29 crystals whose d ln m/d ln V was 1 or more, another meta-GGA found no magnetic order in half, and typically differed by a factor of two in the rest."}, "notes": ["The values leave out spin–orbit coupling.", "The remaining notes are on the crystal's structure and ground state.", "r²SCAN puts the magnetic metals Cr, Fe and Co too low in energy beside many of their compounds, so one that has been made can seem unstable, most of all where that element is among its competing phases.", "r²SCAN can give a metal moments that are too large, or that the real one lacks, and can choose the wrong order."], "structure": {"cell": {"a": 6.73}, "sites": [["Ti", "4a", 0, 0, 0], ["Co", "16e", 0.6258, 0.6258, 0.6258], ["Au", "4c", 0.25, 0.25, 0.25]], "relaxed_in": "r²SCAN", "starting_structure": "a calculated one from the Alexandria database"}, "values": {"log_moment_slope_with_log_volume": 0.95, "hydrostatic_bulk_modulus_GPa": 182}, "ground_state": {"method": "r²SCAN", "program": "dft", "energy_above_hull_meV_per_atom": 55, "magnetic_order": "ferrimagnetic"}, "notes_on_the_results": {"notes": ["With 2% less and more volume (steps of 0.02 in ln V), and the shape and atoms relaxed, in the same magnetic order, the pressure changes by +3.80 and −3.48 GPa, which is a bulk modulus of 182 GPa.", "The integral of the spin density's size, which is 1.52 μB per atom, changes by −1.95% when squeezed and by +1.84% when stretched, so d ln m/d ln V is 0.95. The net moment changes by −0.093 and +0.074 μB per formula unit."]}, "run_times": {"this_property": ["r²SCAN relaxation in a fixed cell, 3 runs (6 atoms, 11×11×11 k-mesh, spin-polarised): from 10 s to 20 s (both of those: 3 steps) on 16 vCPUs, summing to 43 s."]}}